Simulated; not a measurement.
{"material": "amorphous SiO₂/largely crystalline HfO₂ with an oxide layer of 50% Ta and 50% Y, at 3.6×10¹⁴ cations/cm²", "family": "thinner and thicker dipole layers between amorphous silica and largely crystalline hafnia", "design": {"dopant": "Y", "codopant": "Ta", "share": 50, "cations": 4}, "added_cations_1e14_per_cm2": {"Ta": 1.81, "Y": 1.81}, "method": "Learned potentials made this structure. NEP89 quenched the two films, and PET-MAD relaxed them, and then, with every mass set to 25 u, melted the middle of the stack at 5000 K, held it at 3200 K for 4.5 ps, cooled it to 1400 K in 9 ps and then to 100 K, and relaxed it. r²SCAN at 500 eV (PAW, Γ point, dipole correction) then relaxed it for up to 12 steps, towards 0.12 eV/Å. Atoms tagged 0 stayed where the potentials put them, and those tagged 2 moved as one body. The undoped stacks' and crystalline oxides' values were calculated beforehand in the DFT code, with the same PAW files. A threshold shift is the vacuum step of a blank, which is the same stack with a layer of HfO₂, less this stack's. The blank's layer has as many cations as this one. What HSE06 adds to the blank is taken from a blank with eight. No cell was tested for whether bonds still join the silica to the hafnia.", "check_against_measurements": "At this dose the method failed its check. With La, Al and Y, mean shifts from the blank were 0.165 V off, where predicting no shift gives 0.166, though the three came out in the measured order. From the stack with no layer, which wasn't the check's zero, they were 0.05 V off. The measured values were interpolated or scaled from other doses, and the other elements and quantities are unchecked at this one. Measured with Ta alone, in other stacks: about +0.1 V from a cap of unknown dose (Sato et al., VLSI Symposium 2008). Measured with Y alone, in other stacks: −0.14 V for 0.1 nm of its oxide, and −0.22 V for 0.7 nm (Zheng et al., IEEE Transactions on Electron Devices, 2022).", "limits": "There is no silicon channel, gate metal or fixed charge, and the layer was put at the interface by hand. The potentials have no explicit long-range electrostatics. PET-MAD's energies favour large dipoles more than r²SCAN's do, so it probably exaggerates differences between layers. The slab's free faces can set its gap. The melt's height is fixed by an assumed volume for each oxide, which the added thickness mostly repeats.", "note": "This is one small glass. Its step scatters from glass to glass by 0.6 to 1.2 V, depending on the layer, so only the mean of many is a prediction. A state's shares are as the DFT code divides it among the atoms, and another division would give other shares.", "zero_of_the_shifts": "The blank only adds HfO₂ to HfO₂, which should shift nothing, yet its vacuum step lies 0.21 ± 0.05 V from that of the stack with no layer, for an unknown cause. So the zero of these shifts is unsure by about that much, and those from the blank were mostly more negative than the measured ones. This layer's mean shift is negative from the blank and positive from the stack with no layer, so the calculation doesn't show which way it moves a threshold.", "threshold_shift_of_all_cells_V": {"mean": -0.13, "standard_error": 0.082, "cells": 127, "mean_from_the_stack_with_no_layer": 0.084}, "r2SCAN": {"vacuum_step_hafnia_less_silica_eV": -2.466, "slab_gap_eV": 2.079, "highest_filled_state_shares": {"O": 0.93, "Si": 0.06, "Hf": 0.0, "Y": 0.0, "Ta": 0.0}, "lowest_empty_state_shares": {"O": 0.38, "Si": 0.0, "Hf": 0.47, "Y": 0.0, "Ta": 0.14}, "threshold_shift_V": 0.674, "largest_force_left_eV_per_angstrom": 0.091, "dopants": {"Ta": {"effective_coordination_number": 4.36, "oxygen_bond_angstrom": 1.9, "share_of_its_oxygens_on_Si": 0.7, "share_of_its_oxygens_on_Hf": 0.3}, "Y": {"effective_coordination_number": 5.3, "oxygen_bond_angstrom": 2.265, "share_of_its_oxygens_on_Si": 0.5, "share_of_its_oxygens_on_Hf": 0.6}}, "Si_O_Si_bridges": 40, "oxygens_on_one_Si": 16, "O_O_bonds": 0}, "structure_from_the_learned_potentials": {"cell_angstrom": [10.5, 10.5, 28.0], "elements": "O Si O O O O O O O O O O O Si Si Si O O Si Si O O O O Si Si O Si Si O Si O Si O O O O Si O Si Si O O O Si O O O O O Si O O O O O O O Si O Si O Si O O Si Si Si Si O O O O Hf O O O Hf O O O Hf O O Hf O O Hf Hf O O Hf O O O O Hf O O O O Hf Hf O Hf O Hf Hf O Hf O O O Hf O O Hf O O Hf O O O Hf Hf O Hf O O O O Hf Hf O O Hf O O O O O Hf O O Y O O O O Y O Ta O Ta O O", "tags": "100110001110111100110010000011100110110001111101011010011110000111001100121121222111221122211111122121222221211212221121221121112212211221112221111111111111", "positions_angstrom": [[3.276, 8.623, 12.945], [8.002, 7.991, 6.007], [7.133, 3.147, 7.377], [7.842, 6.642, 9.393], [0.924, 5.138, 10.216], [8.863, 3.274, 5.47], [6.727, 7.056, 5.62], [1.797, 2.548, 8.456], [7.141, 10.344, 15.558], [7.029, 7.393, 11.861], [3.013, 6.42, 11.051], [3.029, 1.208, 6.542], [0.076, 10.427, 11.924], [7.025, 4.017, 14.387], [2.609, 2.394, 9.918], [2.622, 7.931, 11.515], [7.755, 9.486, 5.345], [6.931, 1.698, 5.121], [6.711, 8.983, 11.639], [4.538, 9.263, 13.799], [6.109, 5.636, 7.753], [7.339, 0.576, 7.481], [3.505, 1.153, 10.154], [2.779, 5.827, 8.358], [5.842, 5.8, 6.166], [6.678, 1.872, 8.248], [9.803, 2.257, 7.925], [6.895, 0.259, 5.922], [4.579, 8.951, 9.457], [2.212, 7.038, 16.931], [2.019, 3.113, 16.728], [10.271, 7.116, 8.138], [10.006, 3.238, 6.607], [10.366, 10.111, 15.335], [10.49, 10.057, 18.25], [5.298, 10.439, 5.924], [5.882, 9.465, 10.322], [7.282, 5.785, 11.736], [10.113, 4.796, 7.053], [2.876, 5.554, 6.758], [8.895, 7.682, 8.796], [7.457, 2.003, 9.619], [8.88, 5.456, 11.698], [6.885, 4.937, 13.095], [9.419, 9.941, 10.837], [1.395, 2.374, 11.143], [8.03, 8.326, 7.591], [3.238, 3.915, 10.143], [1.516, 6.285, 6.173], [10.114, 2.526, 12.856], [0.711, 1.454, 12.295], [4.183, 9.732, 8.09], [6.231, 5.312, 10.555], [0.881, 2.665, 5.958], [4.234, 6.1, 6.035], [9.472, 8.561, 10.02], [1.133, 8.074, 12.089], [3.218, 8.848, 10.336], [2.522, 5.341, 9.907], [3.01, 3.944, 6.565], [10.464, 6.344, 6.714], [6.355, 4.455, 5.35], [4.367, 0.51, 7.128], [9.506, 3.201, 10.344], [9.586, 0.571, 9.735], [6.259, 6.265, 9.211], [2.219, 2.569, 6.877], [7.271, 3.165, 5.765], [9.096, 2.048, 9.36], [5.135, 7.425, 9.189], [9.401, 7.14, 5.708], [5.075, 1.674, 8.03], [1.999, 4.196, 17.942], [9.135, 10.068, 22.451], [4.971, 10.435, 17.159], [9.478, 4.96, 17.293], [5.635, 8.605, 21.058], [7.967, 3.661, 17.159], [2.135, 0.828, 20.871], [2.136, 3.353, 21.06], [7.386, 0.862, 22.827], [9.037, 6.375, 18.581], [3.56, 2.827, 16.196], [7.379, 10.268, 18.465], [7.384, 7.486, 21.348], [3.883, 6.113, 22.819], [1.468, 0.906, 13.62], [5.614, 1.069, 15.49], [2.135, 10.07, 22.453], [3.886, 8.921, 22.879], [9.133, 0.822, 20.868], [7.266, 8.972, 17.002], [7.444, 2.217, 19.227], [0.931, 4.956, 12.995], [9.108, 2.009, 17.089], [1.066, 3.655, 15.546], [5.72, 1.17, 18.671], [3.885, 0.862, 22.823], [2.135, 8.603, 21.061], [2.406, 9.45, 18.032], [5.636, 6.079, 20.866], [2.208, 6.03, 18.67], [3.885, 2.238, 21.352], [9.135, 3.348, 21.063], [5.635, 4.822, 22.448], [7.382, 3.672, 22.878], [3.884, 7.489, 21.35], [1.941, 0.726, 18.75], [7.384, 8.92, 22.875], [1.157, 9.273, 13.79], [6.656, 4.892, 15.78], [0.386, 3.669, 22.878], [5.687, 7.758, 17.342], [5.636, 10.071, 22.451], [9.137, 8.6, 21.06], [0.382, 6.11, 22.828], [9.164, 0.937, 18.766], [6.055, 2.451, 17.067], [9.138, 6.072, 20.867], [3.757, 8.558, 16.781], [2.129, 6.077, 20.869], [3.886, 3.672, 22.878], [9.019, 7.929, 17.139], [0.586, 8.808, 16.692], [0.384, 7.483, 21.353], [4.296, 0.286, 14.3], [5.748, 6.314, 18.779], [0.443, 6.954, 19.097], [0.386, 8.919, 22.879], [7.384, 6.113, 22.819], [4.563, 5.073, 17.673], [2.135, 4.821, 22.451], [7.384, 2.235, 21.353], [3.811, 1.687, 19.151], [1.52, 1.607, 16.992], [0.385, 2.234, 21.352], [5.635, 3.355, 21.057], [3.847, 7.137, 19.215], [7.405, 7.468, 19.247], [0.363, 1.942, 19.33], [5.638, 0.829, 20.871], [9.135, 4.82, 22.452], [0.383, 0.86, 22.823], [7.289, 5.016, 18.557], [10.262, 1.861, 15.106], [3.675, 5.362, 14.983], [0.441, 7.663, 14.868], [5.725, 2.993, 14.495], [8.342, 3.29, 14.958], [1.461, 5.737, 14.845], [8.069, 9.861, 11.713], [4.726, 4.307, 15.977], [2.326, 9.244, 15.492], [10.401, 4.337, 11.585], [4.786, 8.322, 15.068], [5.858, 9.382, 12.918]]}, "structure_after_r2SCAN": {"cell_angstrom": [10.5, 10.5, 28.0], "elements": "O Si O O O O O O O O O O O Si Si Si O O Si Si O O O O Si Si O Si Si O Si O Si O O O O Si O Si Si O O O Si O O O O O Si O O O O O O O Si O Si O Si O O Si Si Si Si O O O O Hf O O O Hf O O O Hf O O Hf O O Hf Hf O O Hf O O O O Hf O O O O Hf Hf O Hf O Hf Hf O Hf O O O Hf O O Hf O O Hf O O O Hf Hf O Hf O O O O Hf Hf O O Hf O O O O O Hf O O Y O O O O Y O Ta O Ta O O", "tags": "100110001110111100110010000011100110110001111101011010011110000111001100121121222111221122211111122121222221211212221121221121112212211221112221111111111111", "positions_angstrom": [[3.255, 8.706, 12.953], [8.002, 7.991, 6.007], [7.133, 3.147, 7.377], [7.849, 6.646, 9.403], [0.899, 5.237, 10.193], [8.863, 3.274, 5.47], [6.727, 7.056, 5.62], [1.797, 2.548, 8.456], [6.916, 10.726, 15.491], [7.019, 7.522, 11.804], [2.991, 6.464, 11.072], [3.029, 1.208, 6.542], [0.041, 10.498, 11.957], [6.851, 4.257, 14.374], [2.556, 2.425, 9.944], [2.613, 7.983, 11.532], [7.755, 9.486, 5.345], [6.931, 1.698, 5.121], [6.681, 9.102, 11.619], [4.489, 9.456, 13.752], [6.109, 5.636, 7.753], [7.339, 0.576, 7.481], [3.376, 1.172, 10.286], [2.779, 5.827, 8.358], [5.842, 5.8, 6.166], [6.678, 1.872, 8.248], [9.803, 2.257, 7.925], [6.895, 0.259, 5.922], [4.57, 8.985, 9.462], [1.982, 7.31, 16.909], [1.804, 3.408, 16.702], [10.271, 7.116, 8.138], [10.006, 3.238, 6.607], [10.216, 10.364, 15.301], [10.256, 10.323, 18.208], [5.298, 10.439, 5.924], [5.852, 9.564, 10.307], [7.236, 5.915, 11.707], [10.113, 4.796, 7.053], [2.876, 5.554, 6.758], [8.895, 7.682, 8.796], [7.442, 1.983, 9.625], [8.824, 5.552, 11.721], [6.765, 5.181, 13.096], [9.398, 10.016, 10.828], [1.247, 2.517, 11.107], [8.03, 8.326, 7.591], [3.188, 3.948, 10.174], [1.516, 6.285, 6.173], [9.954, 2.621, 12.786], [0.612, 1.582, 12.275], [4.183, 9.732, 8.09], [6.192, 5.382, 10.555], [0.881, 2.665, 5.958], [4.234, 6.1, 6.035], [9.433, 8.655, 9.98], [1.12, 8.139, 12.114], [3.214, 8.868, 10.339], [2.51, 5.383, 9.913], [3.01, 3.944, 6.565], [10.464, 6.344, 6.714], [6.355, 4.455, 5.35], [4.367, 0.51, 7.128], [9.374, 3.408, 10.223], [9.645, 0.72, 9.83], [6.255, 6.3, 9.193], [2.219, 2.569, 6.877], [7.271, 3.165, 5.765], [9.069, 2.133, 9.352], [5.155, 7.476, 9.183], [9.401, 7.14, 5.708], [5.075, 1.674, 8.03], [1.789, 4.463, 17.936], [8.884, 10.336, 22.425], [4.727, 10.734, 17.096], [9.255, 5.239, 17.275], [5.383, 8.872, 21.031], [7.764, 3.922, 17.141], [1.884, 1.095, 20.845], [1.884, 3.62, 21.033], [7.134, 1.129, 22.8], [8.783, 6.679, 18.524], [3.339, 3.138, 16.137], [7.128, 10.535, 18.363], [7.133, 7.754, 21.321], [3.632, 6.38, 22.792], [1.357, 1.101, 13.624], [5.343, 1.37, 15.416], [1.884, 10.337, 22.426], [3.635, 9.188, 22.852], [8.882, 1.09, 20.842], [6.974, 9.277, 16.864], [7.214, 2.48, 19.201], [0.852, 5.011, 12.956], [8.914, 2.271, 17.07], [0.845, 3.943, 15.526], [5.486, 1.46, 18.604], [3.634, 1.13, 22.796], [1.884, 8.87, 21.034], [2.177, 9.744, 17.985], [5.384, 6.346, 20.84], [1.958, 6.314, 18.634], [3.633, 2.505, 21.326], [8.883, 3.615, 21.036], [5.384, 5.089, 22.422], [7.13, 3.94, 22.851], [3.632, 7.756, 21.323], [1.697, 1.01, 18.721], [7.132, 9.188, 22.848], [1.063, 9.457, 13.734], [6.476, 5.154, 15.751], [0.135, 3.937, 22.851], [5.454, 8.049, 17.38], [5.384, 10.338, 22.425], [8.885, 8.867, 21.033], [0.131, 6.378, 22.801], [8.92, 1.182, 18.726], [5.823, 2.744, 17.042], [8.887, 6.339, 20.84], [3.545, 8.836, 16.777], [1.878, 6.344, 20.842], [3.634, 3.939, 22.851], [8.73, 8.229, 17.08], [0.374, 9.078, 16.644], [0.133, 7.75, 21.326], [4.187, 0.505, 14.121], [5.51, 6.583, 18.759], [0.19, 7.242, 19.066], [0.134, 9.186, 22.853], [7.133, 6.381, 22.792], [4.336, 5.358, 17.628], [1.883, 5.088, 22.424], [7.132, 2.502, 21.326], [3.57, 1.958, 19.124], [1.325, 1.893, 16.964], [0.134, 2.502, 21.325], [5.383, 3.622, 21.031], [3.594, 7.405, 19.197], [7.16, 7.727, 19.254], [0.11, 2.206, 19.304], [5.386, 1.096, 20.844], [8.884, 5.087, 22.425], [0.131, 1.127, 22.797], [7.052, 5.298, 18.506], [10.079, 2.095, 15.065], [3.486, 5.684, 14.95], [0.261, 7.917, 14.826], [5.517, 3.28, 14.464], [8.151, 3.512, 14.951], [1.277, 5.987, 14.72], [8.043, 9.974, 11.694], [4.53, 4.606, 15.931], [2.189, 9.469, 15.441], [10.336, 4.419, 11.515], [4.739, 8.662, 15.13], [5.835, 9.466, 12.912]]}, "run_times": ["melt and quench of 2 cells with the learned potential PET-MAD, 64 runs (156 atoms): 2,221 to 5,518 s each on 4 vCPUs (AMD EPYC, Intel Xeon).", "r²SCAN relaxation, 127 runs (156 atoms): 96 to 543 s each on 16 vCPUs (AMD EPYC, Intel Xeon).", "HSE06 single point, 4 runs (156 atoms): 345 to 803 s each on 16 vCPUs (AMD EPYC, Intel Xeon)."]}